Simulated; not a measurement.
{"formula": "Sc6FeRh5", "space_group": "Immm", "property": "magnetic ground state among collinear orders", "method": {"name": "r²SCAN", "program": "dft", "known_error": "On metals of V to Ni other than oxides and halides in our tests, it told rightly whether a magnet has a net moment or is an antiferromagnet in 82 of 96, made strong magnets' net moments 14% too large on average, and gave moments to 13 of 22 that have no magnetic order. Its competing phases and elements may have used any of our builds. Put on one zero, their energies agreed within 0.13 meV per atom in nine of ten, but about one magnetic run in fifty ended in another state."}, "notes": ["The moments are spins alone, and a site's is that within a sphere whose radius is about 0.4 of its atom's shortest bond.", "A label such as Sc2 counts that element's sites, in the structure's order.", "r²SCAN puts the magnetic metals Cr, Fe and Co too low in energy beside many of their compounds, so one that has been made can seem unstable, most of all where that element is among its competing phases.", "Plain r²SCAN's moments in the antiferromagnetic metals that we tested were about right where the measured ones are large, but 1 to 2 μB too high where those are about 2 μB or less. Plain r²SCAN also gives moments, small or large, to many metals that have no magnetic order."], "caution": "Some of these results are doubtful; see the notes after them.", "values": {"magnetic_order": "antiferromagnetic", "kind_of_order_is_decided_in_this_method": true, "net_moment_μB_per_formula_unit": 0.0, "site_moments_μB": {"Sc2": [0.04, -0.04], "Fe": [1.07, -1.07]}, "list_of_orders": [{"order": "the ground state's order (spins opposed in all of the Fe–Fe pairs at 4.52 Å, all at 6.40 Å and half at 7.82 Å)", "energy_meV_per_magnetic_atom": -17.4}, {"order": "spins opposed in none of the Fe–Fe pairs at 4.52 Å, all at 6.40 Å and half at 7.82 Å", "energy_meV_per_magnetic_atom": -13.3}, {"order": "spins opposed in none of the Fe–Fe pairs at 4.52 Å, none at 6.40 Å and all at 7.82 Å", "energy_meV_per_magnetic_atom": -0.5}, {"order": "parallel spins on Fe", "energy_meV_per_magnetic_atom": 0}]}, "structure": {"cell": {"a": 4.516, "b": 6.397, "c": 13.543}, "sites": [["Sc", "4g", 0, 0.2452, 0], ["Sc", "8l", 0, 0.2525, 0.3357], ["Fe", "2b", 0, 0.5, 0.5], ["Rh", "2c", 0.5, 0.5, 0], ["Rh", "4i", 0, 0, 0.1672], ["Rh", "4j", 0.5, 0, 0.3329]], "relaxed_in": "r²SCAN", "starting_structure": "a calculated one from the Alexandria database"}, "ground_state": {"method": "r²SCAN", "program": "dft", "energy_above_hull_meV_per_atom": 47}, "notes_on_the_results": {"notes": ["By their coarse meshes of k-points, the list's energies can be several meV off.", "Spins are opposed in all of the Fe–Fe pairs at 4.52 Å and in all at 6.40 Å. The spins form alternating (110) layers, 3.7 Å apart.", "This is the lowest state found from ten collinear starts. The list's distances and energies, per Fe, are from rougher runs with fewer k-points, on the structure relaxed from parallel spins. With the full k-points, and relaxed only where that promised a gain, this state lies 16.8 meV per Fe below the state whose large Fe spins are parallel. Relaxing this order promised next to no gain, so its structure is the one to which the parallel start relaxed. The list leaves out further states, from +3.8 up."]}}